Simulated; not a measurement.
{"formula": "CaZnSn", "space_group": "P6_3/mmc", "property": "electric field gradients and quadrupole couplings", "method": {"name": "r²SCAN", "program": "dft", "known_error": "In our tests on 74 crystals, 83 quadrupole couplings of various elements lay typically 10% from the measured ones, and within 25% four times in five, though small ones can be far off."}, "notes": ["The gradients are for atoms at rest. Vzz is the tensor's principal value of largest size. A coupling is the size of eQVzz/h, for the isotope's tabulated quadrupole moment Q (Stone, IAEA, INDC(NDS)-0833, 2021).", "Spin–orbit coupling is left out, which can move the gradients at and beside Sn. In our tests it moved some heavy elements' by next to nothing, and Bi's in Bi₂Se₃ by over half.", "The remaining notes are on the crystal's structure and ground state.", "A real form can lie above another if it is made at high pressure or temperature. DFT can also misrank two forms, as r²SCAN puts rutile above anatase, and hcp Co above bcc."], "caution": "Some of these results are doubtful; see the notes after them.", "structure": {"cell": {"a": 4.538, "c": 8.436}, "sites": [["Ca", "2a", 0, 0, 0], ["Zn", "2c", "1/3", "2/3", 0.25], ["Sn", "2d", "1/3", "2/3", 0.75]], "relaxed_in": "r²SCAN", "starting_structure": "a calculated one from the Materials Project"}, "values": {"sites": {"Ca": {"Vzz_1e21_V_per_m2": 0.14, "asymmetry": 0.0, "isotope": "43Ca", "quadrupole_coupling_size_MHz": 0.142, "highest_NQR_line_MHz": 0.03}, "Zn": {"Vzz_1e21_V_per_m2": 9.54, "asymmetry": 0.0, "Vzz_axis": "along c", "isotope": "67Zn", "quadrupole_coupling_size_MHz": 28.1, "highest_NQR_line_MHz": 8.44}, "Sn": {"Vzz_1e21_V_per_m2": -3.69, "asymmetry": 0.0}}}, "ground_state": {"method": "r²SCAN", "program": "dft", "energy_above_hull_meV_per_atom": 24, "magnetic_order": "none"}, "notes_on_the_results": {"notes": ["At Ca and Sn, a coarser mesh of k-points may change the gradient by up to a quarter, or by 0.04 × 10²¹ V/m² where it is small.", "The remaining notes are on the crystal's structure and ground state.", "The crystal lies 24 meV per atom above another structure of this formula, a measured one (COD 1527393) in space group P6_3mc."]}, "run_times": {"this_property": ["r²SCAN single point with electric field gradients (6 atoms, 3,240 k-points): 7 s on 16 vCPUs (AMD EPYC).", "r²SCAN single point with electric field gradients (6 atoms, 1,568 k-points): 11 s on 4 vCPUs (AMD EPYC).", "Together these used 2.6 vCPU-minutes."]}}